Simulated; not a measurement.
{"formula": "BiFeO3", "space_group": "R3c", "property": "relaxed structure and ground state", "method": {"name": "revPBE", "program": "dft", "in_general": "The crystal is relaxed with density functional theory in a plane-wave PAW code, using revPBE, a GGA functional, with spin. DFT starts from a learned potential's guess (PET-MAD or PET-OMat) where that lies near the starting structure, and from the starting structure too where the guess goes far. A few collinear magnetic orders are tried wherever a moment survives, and the relaxation keeps the starting symmetry unless such an order lowers it. All this is at 0 K, for perfectly ordered crystals, without zero-point energy, spin–orbit coupling, a Hubbard U or long-range dispersion forces.", "caveats": ["Spin–orbit coupling, which is left out, may narrow or close this gap. In our tests on 266 insulators with bismuth, pooled over methods from PBE and r²SCAN to hybrids and G₀W₀, it took 0.45 eV off the gap in the median, and up to 1.7."]}, "values": {"volume_Å3_per_atom": 13.22, "density_g_per_cm3": 7.86, "formation_energy_eV_per_atom": -1.087, "band_gap_eV": 1.19, "least_direct_gap_eV": 1.19, "magnetic_order": "antiferromagnetic", "net_spin_moment_μB_per_formula_unit": 0.0, "largest_atomic_spin_moment_μB": 3.53}, "structure": {"cell": {"a": 5.664, "c": 14.275}, "sites": [["Bi", "6a", 0, 0, 0], ["Fe", "6a", 0, 0, 0.2199], ["O", "18b", 0.1029, 0.3486, 0.2807]], "relaxed_in": "revPBE", "starting_structure": "a measured one from the Crystallography Open Database", "before_relaxation": {"space_group": "R3c", "cell": {"a": 5.579, "c": 13.869}, "sites": [["Bi", "6a", 0, 0, 0], ["Fe", "6a", 0, 0, 0.2202], ["O", "18b", 0.1136, 0.3514, 0.2852]]}}, "measured": ["Measured at 298 K: a = 5.579 Å and c = 13.869 Å (Palewicz et al., Acta Crystallographica B, 2007; COD 2102909). The relaxed volume is 6.1% larger. In the measured cell, the relaxed fractional coordinates put every atom within 0.06 Å of its measured place."], "notes_on_the_results": {"notes": ["Relaxed BiFeO₃: space group R3c, 10 atoms in the primitive cell, 13.22 Å³ per atom, 7.86 g/cm³", "Neighbours: Bi has 6 O (3 at 2.29 and 3 at 2.54 Å). Fe has 6 O (3 at 1.96 and 3 at 2.21 Å) [FeO₆ octahedron, uneven bonds, angles 78 to 102°]. O has 2 Fe at 1.96 and 2.21 Å and 2 Bi at 2.29 and 2.54 Å. The shortest Bi–Fe distance is 3.14 Å.", "Formation energy: −1.087 eV per atom, from rhombohedral Bi (space group R-3m), ferromagnetic bcc Fe (space group Im-3m) and O₂ molecules.", "Magnetism: antiferromagnetic, with no net moment. Spins are opposed in all of the Fe–Fe pairs at 4.04 Å and in none at 5.66 Å. The spins form alternating (001) layers, 2.4 Å apart. The pairs that O bridges at over 140° are Fe–O–Fe at 4.04 Å (152°), all opposed. The moments within atomic spheres, whose radii are about 0.4 of each atom's shortest bond and so grow with it, are Fe ±3.53, O ±0.09 μB.", "This is the lowest state found from seven collinear starts. On the structure relaxed from parallel spins, rougher runs with fewer k-points give the states these energies in meV per Fe, by the share of Fe–Fe pairs that are opposed: this order (all at 4.10 Å and none at 5.70 Å), −279; 2/3 at 4.10 Å and 2/3 at 5.70 Å, −208; half at 4.10 Å and 2/3 at 5.70 Å, −164; half at 4.10 Å and none at 5.70 Å, −153; parallel, 0. With each relaxed and with the full k-points, this state lies 321 meV per Fe below parallel spins. The list leaves out further states, from −121 up.", "Band gap (revPBE): 1.19 eV, direct, at a point near k = (0, 0, 1.29). Spin–orbit coupling, which is left out, may narrow or close this gap. In our tests on 266 insulators with bismuth, pooled over methods from PBE and r²SCAN to hybrids and G₀W₀, it took 0.45 eV off the gap in the median, and up to 1.7. Here k is in the reciprocal axes of the conventional cell."]}, "run_times": {"this_calculation": ["revPBE single point, 12 runs: from 6 s (10 atoms, 108 k-points, light settings) to 19 s (10 atoms, 7×7×7 k-mesh, spin-polarised) on 4 vCPUs (Intel Xeon), summing to 2.3 min.", "revPBE single point (20 atoms, 64 k-points, spin-polarised, light settings): 8 s on 16 vCPUs (AMD EPYC).", "revPBE relaxation (10 atoms, 7×7×7 k-mesh, spin-polarised, 13 steps): 15 s on 16 vCPUs (AMD EPYC).", "revPBE relaxation (10 atoms, 4×4×4 k-mesh, spin-polarised, 8 steps): 14 s on 4 vCPUs (Intel Xeon).", "revPBE single point with band energies (10 atoms, 7×7×7 k-mesh, bands at 91 k-points, spin-polarised): 49 s on 16 vCPUs (AMD EPYC).", "revPBE single point with band energies (10 atoms, 7×7×7 k-mesh, bands at 48 k-points, spin-polarised): 18 s on 4 vCPUs (Intel Xeon).", "Together these used 31 vCPU-minutes."]}}